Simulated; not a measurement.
{"formula": "Ag2HgSiS4", "space_group": "I-42m", "property": "refractive index and optical absorption", "method": {"name": "r²SCAN by independent particles, moved to HSE06's gap, without excitons, local fields, phonons or spin–orbit coupling", "program": "dft", "known_error": "In our tests on 54 crystals with direct gaps over 1.2 eV, it missed the refractive index measured below the gap by 3% on average, while Abbe numbers were about a quarter too high, and absorption near the edge was often only half the measured."}, "notes": ["If p, d or f levels of Hg form a band edge, spin–orbit coupling mixes them, which can shrink the spread between polarisations.", "The onsets share the error of HSE06's gap. In our tests on 80 compounds of Cu or Ag, HSE06 missed the measured gap by 0.35 eV on average, and was usually too narrow.", "The remaining notes are on the crystal's structure and ground state.", "r²SCAN puts Cu's and Ag's filled d levels too high, so such a compound's gap is typically 0.6 to 1.1 eV too narrow, and can close."], "caution": "Some of these results are doubtful; see the notes after them.", "values": {"refractive_index_at_long_wavelengths": 2.52, "electronic_permittivity": 6.36, "refractive_index_at_589_nm": 2.78, "refractive_index_at_589_nm_by_polarisation": {"across c": 2.77, "along c": 2.81}, "birefringence_at_long_wavelengths": 0.05, "birefringence_at_589_nm": 0.036, "abbe_number": null, "onset_of_direct_absorption_at_1_per_μm_eV": 1.74, "onset_above_band_gap_eV": 0.21, "onset_of_direct_absorption_at_10_per_μm_eV": 2.86, "direct_absorption_at_589_nm_per_μm": 2.8, "efficiency_of_an_ideal_solar_cell_0.5_μm_thick_by_direct_absorption_percent": 23.0}, "structure": {"cell": {"a": 5.566, "c": 11.575}, "sites": [["Ag", "4d", 0, 0.5, 0.25], ["Hg", "2a", 0, 0, 0], ["Si", "2b", 0, 0, 0.5], ["S", "8i", 0.2155, 0.2155, 0.3873]], "relaxed_in": "r²SCAN", "starting_structure": "a calculated one, made by putting other elements into a structure from the Materials Project or the Crystallography Open Database and relaxing it with the learned potential PET-OMat"}, "ground_state": {"method": "r²SCAN", "program": "dft", "energy_above_hull_meV_per_atom": 10, "magnetic_order": "none"}, "notes_on_the_results": {"notes": ["Every transition is moved up by 0.72 eV, which makes the least direct gap 1.70 eV, as in HSE06. The band gap in HSE06 is 1.53 eV, and without phonons nothing is absorbed between the two.", "The transition across r²SCAN's least direct gap, at Γ, is allowed: its Kane energy 2|p|²/m is 2.2 eV, as a mean over polarisations (3.3 across c and 0.00 along c). That is summed over the 2 transitions within about 0.03 eV of the lowest.", "Some polarisation reaches 1 per μm at 1.72 eV, and at 2.09 eV all of them do, a spread of 0.37 eV. By axis, it is first reached at 1.72 eV across c and 2.09 eV along c.", "Up to 9 eV, the mean ε₂, smoothed, has peaks of 4.0 at 3.6 eV, 8.1 at 6.0 eV and 7.3 at 8.0 eV.", "Light of 589 nm lies above the direct gap, so the index there is the real part of a complex one, which we haven't tested and which can change fast with the wavelength. The mean index rises by 0.1049 from 656 to 486 nm, for an Abbe number of 17.0, which doesn't count, since the crystal absorbs at or near those wavelengths.", "Sunlight (AM1.5G) offers 27.9 mA/cm² above the band gap of 1.53 eV, of which a film 500 nm thick on a mirror, with no reflection at its front, absorbs 20.4. With only the radiative loss of a perfect absorber with that gap, a film's efficiency would be 23.0%.", "The remaining notes are on the crystal's structure and ground state.", "The crystal lies 10 meV per atom above another structure of this formula, one built by analogy with a form of Cu₂HgSiS₄, in space group Pmn2_1."]}, "run_times": {"this_property": ["HSE06 single point with band energies (8 atoms, 75 k-points, bands at 3 k-points): 40 s on 16 vCPUs (Intel Xeon).", "r²SCAN single point with independent-particle optics, 2 runs (8 atoms, 200 k-points): 12 s (1 k-point for the optics, 13 empty bands) and 3.6 min (35 empty bands) on 4 vCPUs (AMD EPYC).", "Together these used 26 vCPU-minutes."]}}